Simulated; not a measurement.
{"formula": "CdGe2Br6", "space_group": "C2/m", "property": "effective masses", "method": {"name": "r²SCAN+rVV10 without spin–orbit coupling or phonons, as the bare bands' conductivity masses, averaged over each edge's carriers at 300 K", "program": "The DFT code and BoltzTraP2 26.3.1", "known_error": "In our tests against HSE06 with spin–orbit coupling, r²SCAN's mean masses were 8% off for the electrons of 12 semiconductors and 13% off for the holes of nine, which were mostly too light."}, "notes": ["A carrier's mass is the harmonic mean over directions.", "The distance to the next band is the least at one k-point, among the states within 0.1 eV of the edge.", "Coordinates of k are in the reciprocal axes of the conventional cell.", "The remaining notes are on the crystal's structure and ground state.", "The gap of a halide in r²SCAN+rVV10 is typically 25 to 35% too narrow, by our tests."], "values": {"electron_mass_mₑ": 0.48, "electron_masses_by_direction_mₑ": {"along b": 0.28, "at 21° from [101]": 0.44, "at 3° from [10−1]": 2.3}, "electron_mass_within_layers_mₑ": 0.35, "electron_density_of_states_mass_mₑ": 0.63, "effective_density_of_conduction_states_at_300_K_per_cm3": 1.3e+19, "conduction_bottom_at": "zone-boundary point k = (1, 0, −0.5)", "distance_to_the_next_conduction_band_eV": 0.21, "hole_mass_mₑ": 1.5, "hole_masses_by_direction_mₑ": {"at 6° from the normal to the bc plane": 1.2, "along b": 1.6, "at 6° from c": 1.9}, "hole_mass_within_layers_mₑ": 1.6, "hole_density_of_states_mass_mₑ": 3.8, "effective_density_of_valence_states_at_300_K_per_cm3": 1.9e+20, "valence_top_at": "near k = (0.87, 0, 0.23)", "distance_to_the_next_valence_band_eV": 0.01}, "structure": {"cell": {"a": 14.396, "b": 3.985, "c": 9.364, "beta": 103.65}, "sites": [["Cd", "2a", 0, 0, 0], ["Ge", "4i", 0.333, 0, 0.6653], ["Br", "4i", 0.0263, 0, 0.3052], ["Br", "4i", 0.3079, 0, 0.3591], ["Br", "4i", 0.3622, 0, 0.9741]], "relaxed_in": "r²SCAN+rVV10", "starting_structure": "a calculated one from the Alexandria database"}, "ground_state": {"method": "r²SCAN+rVV10", "program": "dft", "energy_above_hull_meV_per_atom": 13, "magnetic_order": "none"}, "run_times": {"this_property": ["r²SCAN+rVV10 single point with band energies, 6 runs (9 atoms, 36 k-points): from 5 s (bands at 259 k-points) to 12 s (bands at 320 k-points) on 16 vCPUs (AMD EPYC), summing to 52 s.", "r²SCAN+rVV10 single point with band energies (9 atoms, 36 k-points, bands at 1 k-point): 6 s on 4 vCPUs (AMD EPYC).", "BoltzTraP2, band interpolation and Boltzmann transport (9 atoms, 4 bands, 650 irreducible k-points): 24 s on 4 vCPUs (Intel Xeon).", "Together these used 16 vCPU-minutes."]}}